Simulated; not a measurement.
{"formula": "CaTa4O11", "space_group": "P6_322", "property": "relaxed structure and ground state", "method": {"name": "SCAN", "program": "VASP 6.6.1", "in_general": "The crystal is relaxed with density functional theory in VASP, a plane-wave PAW code, using SCAN, a meta-GGA functional, with spin. DFT starts from a learned potential's guess (PET-MAD or PET-OMat) where that lies near the starting structure, and from the starting structure too where the guess goes far. A few collinear magnetic orders are tried wherever a moment survives, and the relaxation keeps the starting symmetry unless such an order lowers it. All this is at 0 K, for perfectly ordered crystals, without zero-point energy, spin–orbit coupling, a Hubbard U or long-range dispersion forces. VASP gives the energies, forces and stresses, and our own optimiser moves the atoms and the cell, with the stress corrected for the finite cutoff."}, "structure": {"cell": {"a": 6.206, "c": 12.245}, "sites": [["Ca", "2c", "1/3", "2/3", 0.25], ["Ta", "2d", "1/3", "2/3", 0.75], ["Ta", "6g", 0.6423, 0, 0], ["O", "4f", "1/3", "2/3", 0.0341], ["O", "6g", 0.2447, 0, 0], ["O", "12i", 0.0547, 0.4341, 0.6557]], "relaxed_in": "SCAN", "starting_structure": "a measured one from the Crystallography Open Database", "before_relaxation": {"space_group": "P6_322", "cell": {"a": 6.217, "c": 12.271}, "sites": [["Ca", "2c", "1/3", "2/3", 0.25], ["Ta", "2d", "1/3", "2/3", 0.75], ["Ta", "6g", 0.6411, 0, 0], ["O", "4f", "1/3", "2/3", 0.038], ["O", "6g", 0.25, 0, 0], ["O", "12i", 0.059, 0.43, 0.656]]}}, "values": {"volume_Å3_per_atom": 12.76, "density_g_per_cm3": 7.64, "formation_energy_eV_per_atom": -3.188, "band_gap_eV": 4.05, "least_direct_gap_eV": 4.11, "magnetic_order": "none"}, "measured": ["Measured at an unlisted temperature: a = 6.217 Å and c = 12.271 Å (Isobe et al., Acta Crystallographica B 31, 908, 1975; COD 2106525). The relaxed volume is 0.6% smaller. In the measured cell, the relaxed fractional coordinates put every atom within 0.05 Å of its measured place."], "notes_on_the_results": {"notes": ["Relaxed CaTa₄O₁₁: space group P6_322, 32 atoms in the primitive cell, 12.76 Å³ per atom, 7.64 g/cm³", "Neighbours: Ca has 8 O (6 at 2.45 and 2 at 2.64 Å). Ta1 has 6 O at 1.98 Å [TaO₆ octahedron, angles 82 to 102°]. Ta2 has 7 O (6 at 1.95 to 2.04 and 1 at 2.47 Å) [TaO₇ pentagonal bipyramid]. O1 has 3 Ta at 2.04 Å and 1 Ca at 2.64 Å. O2 has 3 Ta (2 at 1.97 and 1 at 2.47 Å, the nearest two 156° apart). O3 has 2 Ta at 1.95 and 1.98 Å (137° apart) and 1 Ca at 2.45 Å. The shortest Ta–Ta distance is 3.46 Å and Ca–Ta 3.58 Å.", "Formation energy: −3.188 eV per atom, from fcc Ca (space group Fm-3m), bcc Ta (space group Im-3m) and O₂ molecules.", "Magnetism: no moments survive from a start with parallel spins.", "Band gap (SCAN): 4.05 eV, indirect, from A to a point near k = (0.32, 0.32, 0.2). The least direct gap is 4.11 eV, at a point near k = (0, 0, 0.25). Here k is in the reciprocal axes of the conventional cell."]}, "run_times": {"this_calculation": ["The learned potential PET-MAD, first guess at the structure, which DFT may not use (32 atoms): 18 s on 4 vCPUs (AMD EPYC).", "VASP, SCAN single point (32 atoms, 18 k-points, spin-polarised, light settings): 19 min on 4 vCPUs (AMD EPYC).", "VASP, SCAN single point (32 atoms, 75 k-points): 5.3 min on 16 vCPUs (AMD EPYC).", "The learned potential PET-OMat, finite-difference Hessian to precondition DFT's relaxation (32 atoms): 11 s on 4 vCPUs (Intel Xeon).", "VASP, SCAN relaxation (32 atoms, 18 k-points, 5 steps): 26 min on 16 vCPUs (AMD EPYC).", "VASP, SCAN single point with band energies (32 atoms, 32 k-points, bands at 74 k-points): 18 min on 16 vCPUs (AMD EPYC).", "Together these used 15 vCPU-hours."]}}